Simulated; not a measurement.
{"material": "I4/mmm In(101) on P6₃/mmc Hf(0001)", "family": "joints between two conductors", "design": {"substrate": "Hf", "film": "In", "fit": 1}, "method": "One abrupt interface between two stoichiometric slabs in vacuum, at 0 K, with the film strained to the substrate. Indices are on the axes of each space group's standard setting. Each crystal was relaxed beforehand in r²SCAN+rVV10 in VASP. The learned potential PET-MAD ranked its faces and endings, and with D3 chose the arrangement, and but for magnetic metals and some other magnets set the film's thinning and inner displacements and each slab's far face, which DFT holds as they are. r²SCAN+rVV10 in our DFT code (PAW, 480 eV, dipole correction) relaxed up to 6 Å on each side of the interface, and the same atoms of each slab alone, for up to three pairs of endings. The values are those of the pair with the highest work of separation less the cost of its two cuts, which is the potential's less what the bare slabs gain in DFT.", "check_against_measurements": {"summary": "The works were compared with published values for 30 pairs. The 6 pairs of solid elements, whose values rest on estimated surface energies, were 0.27 J/m² off (root mean square), but the 24 of a metal on a carbide, nitride or boride, mostly measured as liquid drops and then raised by 28% (the median by which the solid metals' calculated surface energies exceed their liquids' measured surface tensions), were 1.3 J/m² too high on average, and their differences hardly beat predicting none (1.15 against 1.26 J/m²). The work functions of 41 faces, nearly all of elements, were 0.31 eV off, and 0.11 eV too low on average. Works between other compounds, and the distance, are unchecked. About a fifth of the library was added after this comparison: most of its magnets, ordered alloys and semimetals, every crystal of over 24 atoms, and those with Pr, Nd or a noble gas.", "properties": {"work of separation": {"bar": "missed, with an error in a change of 1.18 J/m², against a bar of 0.45 and 1.44 for predicting no change", "least_change_taken_as_resolved": "1.45 J/m²"}, "contact potential": {"bar": "missed, with an error in a change of 0.41 eV, against a bar of 0.30 and 0.82 for predicting no change", "least_change_taken_as_resolved": "0.45 eV"}}}, "warnings": ["Nothing tests how far the two crystals would react in time, or whether this interface could be grown. Other faces, endings or oxygen contents can give very different values."], "caution": "Some of these results are doubtful; see the notes after them.", "substrate": {"formula": "Hf", "space_group": "P6_3/mmc", "face": "(0001)", "cells_in_the_ending": 1, "outer_planes_before_relaxing": "Hf, Hf at 2.5 Å", "bare_work_function_eV": 4.63}, "film": {"formula": "In", "space_group": "I4/mmm", "face": "(101)", "cells_in_the_ending": 1, "outer_planes_before_relaxing": "In, In at 2.7 Å", "note": "The lattice lengths are the unstrained crystal's, and the bare levels the strained film's.", "bare_work_function_eV": 3.96}, "fit": "12 cells of In(101) on 13 of Hf(0001), with [13-1] along [7-5-20], in 114.0 Å² and 125 atoms; the film is strained by +0.2% and −0.4% in the plane and +0.4% along its normal", "values": {"work_of_separation_J_per_m2": 2.74, "shortest_distance_across_A": 3.08, "contact_potential_eV": -0.67}, "standard_errors": {}, "definitions": {"work_of_separation_J_per_m2": "The energy to part the interface into two relaxed slabs, with the film still strained.", "shortest_distance_across_A": "The shortest distance between an atom of the substrate and one of the film.", "contact_potential_eV": "The film's work function less the substrate's, on the bare faces that join."}, "search": ["the learned potential PET-MAD, with D3's dispersion, relaxed 32 placings, and has a work of separation of 2.84 J/m² for this one", "Hf ends, before relaxing and in one cell of its face, in Hf, Hf at 2.5 Å"], "other_endings": [], "bonding": "shortest distance across 3.08 Å (In–Hf, the film's atom first); contacts within 1.17 times their covalent radii and 0.7 Å of both atoms' shortest: In–Hf 31.6 per nm² at 3.08–3.21 Å", "structure": {"cell_A": [[-3.183, 11.025, 0.0], [-7.957, -8.269, 0.0], [0.0, 0.0, 38.4]], "symbols": "Hf Hf Hf Hf Hf Hf Hf Hf Hf Hf Hf Hf Hf Hf Hf Hf Hf Hf Hf Hf Hf Hf Hf Hf Hf Hf Hf Hf Hf Hf Hf Hf Hf Hf Hf Hf Hf Hf Hf Hf Hf Hf Hf Hf Hf Hf Hf Hf Hf Hf Hf Hf Hf Hf Hf Hf Hf Hf Hf Hf Hf Hf Hf Hf Hf In In In In In In In In In In In In In In In In In In In In In In In In In In In In In In In In In In In In In In In In In In In In In In In In In In In In In In In In In In In In", "substrate_atoms": 65, "positions_from_the_learned_potential_A": [[-4.78, -4.59, 7.61], [-6.37, -3.68, 10.03], [-4.77, -4.59, 12.59], [-6.36, -3.68, 15.14], [-4.77, -4.6, 17.61], [-6.37, -1.84, 7.61], [-7.96, -0.92, 10.03], [-6.37, -1.84, 12.59], [-7.96, -0.92, 15.13], [-6.36, -1.84, 17.61], [-7.96, 0.92, 7.61], [-9.55, 1.84, 10.03], [-7.96, 0.92, 12.59], [-9.55, 1.84, 15.13], [-7.96, 0.92, 17.62], [-3.19, -1.84, 7.61], [-4.77, -0.92, 10.03], [-3.18, -1.84, 12.59], [-4.77, -0.93, 15.13], [-3.19, -1.84, 17.6], [-4.78, 0.92, 7.61], [-6.37, 1.84, 10.03], [-4.77, 0.92, 12.59], [-6.37, 1.83, 15.12], [-4.79, 0.93, 17.57], [-6.37, 3.67, 7.61], [-7.96, 4.59, 10.03], [-6.37, 3.68, 12.59], [-7.96, 4.6, 15.13], [-6.35, 3.67, 17.57], [-1.59, 0.92, 7.61], [-3.18, 1.84, 10.03], [-1.59, 0.92, 12.59], [-3.18, 1.83, 15.13], [-1.6, 0.9, 17.63], [-3.19, 3.67, 7.61], [-4.77, 4.59, 10.03], [-3.18, 3.68, 12.59], [-4.76, 4.59, 15.13], [-3.19, 3.65, 17.59], [-4.78, 6.43, 7.61], [-6.37, 7.35, 10.03], [-4.77, 6.43, 12.59], [-6.36, 7.34, 15.13], [-4.75, 6.43, 17.62], [-9.55, 3.67, 7.61], [-7.96, -6.43, 10.03], [-9.55, 3.68, 12.59], [-7.96, -6.44, 15.13], [-9.55, 3.68, 17.61], [-7.96, -4.59, 7.61], [-1.59, 4.59, 10.03], [-7.96, -4.59, 12.59], [-1.59, 4.59, 15.14], [-7.96, -4.6, 17.61], [-9.55, -1.84, 7.61], [-3.18, 7.35, 10.03], [-9.55, -1.84, 12.59], [-3.17, 7.35, 15.13], [-9.53, -1.85, 17.61], [-3.19, 9.19, 7.61], [-1.59, -0.92, 10.03], [-3.18, 9.19, 12.59], [-1.59, -0.93, 15.13], [-3.18, 9.18, 17.61], [-4.16, 0.92, 30.79], [-3.64, -0.94, 28.08], [-2.34, 0.43, 25.44], [-4.32, 0.81, 22.73], [-6.32, 0.1, 20.08], [-8.14, -3.21, 30.79], [-7.62, -5.07, 28.08], [-6.31, -3.7, 25.44], [-8.2, -3.35, 22.91], [-3.21, 5.43, 20.09], [-4.95, -2.29, 30.79], [-4.44, -4.15, 28.08], [-3.13, -2.78, 25.44], [-4.99, -2.41, 22.92], [-7.93, -2.74, 20.09], [-1.77, -1.37, 30.79], [-4.44, 7.79, 28.08], [-3.13, 9.16, 25.44], [-1.82, -1.42, 22.79], [-3.25, 0.08, 20.07], [-0.97, 1.84, 30.79], [-0.46, -0.02, 28.08], [-7.11, -6.92, 25.44], [-0.97, 1.65, 22.78], [-1.68, 2.74, 20.09], [-5.75, -5.51, 30.79], [-8.42, 3.66, 28.08], [-7.11, 5.03, 25.44], [-5.79, -5.63, 22.91], [-6.38, -5.52, 20.08], [-5.75, 6.44, 30.79], [-5.24, 4.58, 28.08], [-3.93, 5.94, 25.44], [-5.77, 6.38, 22.81], [-4.76, -2.78, 20.07], [-9.73, 2.3, 30.79], [-9.21, 0.44, 28.08], [-7.91, 1.81, 25.44], [-9.68, 2.14, 22.77], [-11.09, 2.75, 20.12], [-6.54, 3.22, 30.79], [-6.03, 1.36, 28.08], [-4.72, 2.73, 25.44], [-6.52, 3.19, 22.7], [-7.86, 2.77, 20.07], [-3.36, 4.14, 30.79], [-2.85, 2.28, 28.08], [-1.54, 3.65, 25.44], [-3.37, 3.9, 22.68], [-6.3, 5.42, 20.07], [-2.57, 7.36, 30.79], [-2.05, 5.5, 28.08], [-8.7, -1.41, 25.44], [-2.67, 7.19, 22.77], [-4.8, 8.32, 20.1], [-7.34, 0.0, 30.79], [-6.83, -1.85, 28.08], [-5.52, -0.49, 25.44], [-7.45, -0.16, 22.8], [-9.57, -0.04, 20.11]], "relaxed_positions_A": [[-4.78, -4.59, 7.61], [-6.37, -3.68, 10.03], [-4.77, -4.59, 12.59], [-6.36, -3.67, 15.12], [-4.76, -4.59, 17.55], [-6.37, -1.84, 7.61], [-7.96, -0.92, 10.03], [-6.37, -1.84, 12.59], [-7.96, -0.91, 15.12], [-6.36, -1.82, 17.55], [-7.96, 0.92, 7.61], [-9.55, 1.84, 10.03], [-7.96, 0.92, 12.59], [-9.54, 1.83, 15.12], [-7.95, 0.93, 17.57], [-3.19, -1.84, 7.61], [-4.77, -0.92, 10.03], [-3.18, -1.84, 12.59], [-4.77, -0.91, 15.11], [-3.18, -1.83, 17.53], [-4.78, 0.92, 7.61], [-6.37, 1.84, 10.03], [-4.77, 0.92, 12.59], [-6.37, 1.84, 15.12], [-4.77, 0.92, 17.54], [-6.37, 3.67, 7.61], [-7.96, 4.59, 10.03], [-6.37, 3.68, 12.59], [-7.95, 4.59, 15.12], [-6.36, 3.68, 17.55], [-1.59, 0.92, 7.61], [-3.18, 1.84, 10.03], [-1.59, 0.92, 12.59], [-3.18, 1.84, 15.12], [-1.6, 0.93, 17.58], [-3.19, 3.67, 7.61], [-4.77, 4.59, 10.03], [-3.18, 3.68, 12.59], [-4.77, 4.6, 15.13], [-3.17, 3.68, 17.54], [-4.78, 6.43, 7.61], [-6.37, 7.35, 10.03], [-4.77, 6.43, 12.59], [-6.35, 7.35, 15.12], [-4.76, 6.43, 17.58], [-9.55, 3.67, 7.61], [-7.96, -6.43, 10.03], [-9.55, 3.68, 12.59], [-7.96, -6.43, 15.12], [-9.55, 3.68, 17.55], [-7.96, -4.59, 7.61], [-1.59, 4.59, 10.03], [-7.96, -4.59, 12.59], [-1.59, 4.6, 15.12], [-7.95, -4.58, 17.56], [-9.55, -1.84, 7.61], [-3.18, 7.35, 10.03], [-9.55, -1.84, 12.59], [-3.19, 7.35, 15.13], [-9.55, -1.83, 17.57], [-3.19, 9.19, 7.61], [-1.59, -0.92, 10.03], [-3.18, 9.19, 12.59], [-1.59, -0.9, 15.12], [-3.18, 9.2, 17.57], [-5.97, 1.23, 31.31], [-5.46, -0.63, 28.6], [-4.15, 0.74, 25.96], [-4.31, 0.79, 22.82], [-6.31, 0.07, 20.09], [-9.95, -2.91, 31.31], [-9.44, -4.77, 28.6], [-8.13, -3.4, 25.96], [-8.04, -3.4, 22.96], [-3.23, 5.41, 20.12], [-6.77, -1.99, 31.31], [-6.26, -3.85, 28.6], [-4.95, -2.48, 25.96], [-4.94, -2.44, 22.98], [-7.92, -2.73, 20.07], [-3.59, -1.07, 31.31], [-6.26, 8.1, 28.6], [-4.95, 9.46, 25.96], [-1.82, -1.4, 22.89], [-3.24, 0.08, 20.08], [-2.79, 2.15, 31.31], [-2.28, 0.29, 28.6], [-8.93, -6.61, 25.96], [-0.84, 1.63, 22.9], [-1.69, 2.76, 20.11], [-7.57, -5.2, 31.31], [-10.24, 3.96, 28.6], [-8.93, 5.33, 25.96], [-5.65, -5.56, 22.98], [-6.34, -5.5, 20.07], [-7.57, 6.74, 31.31], [-7.05, 4.88, 28.6], [-5.74, 6.25, 25.96], [-5.6, 6.44, 22.89], [-4.76, -2.77, 20.04], [-11.54, 2.61, 31.31], [-11.03, 0.75, 28.6], [-9.72, 2.11, 25.96], [-9.54, 2.16, 22.88], [-11.09, 2.78, 20.14], [-8.36, 3.52, 31.31], [-7.85, 1.67, 28.6], [-6.54, 3.03, 25.96], [-6.42, 3.27, 22.82], [-7.85, 2.74, 20.11], [-5.18, 4.44, 31.31], [-4.67, 2.58, 28.6], [-3.36, 3.95, 25.96], [-3.22, 3.87, 22.82], [-6.32, 5.4, 20.11], [-4.38, 7.66, 31.31], [-3.87, 5.8, 28.6], [-10.52, -1.1, 25.96], [-2.48, 7.12, 22.89], [-4.82, 8.31, 20.1], [-9.16, 0.31, 31.31], [-8.64, -1.55, 28.6], [-7.34, -0.18, 25.96], [-7.33, -0.22, 22.92], [-9.58, -0.03, 20.12]], "largest_force_eV_per_A": 0.024}, "notes_on_the_results": {"warnings": ["The joined cell has rearranged, moving an atom of In in In by 3.3 Å, and another search could end elsewhere.", "The calculated cell of In differs in shape from its measured one by over 5%, so the fit and the strains may not be the real crystal's."]}, "run_times": ["structure search with the learned potential PET-MAD and D3 (125 atoms): 137 s on 16 vCPUs (AMD EPYC).", "r²SCAN+rVV10 relaxation of a slab in our DFT code, 3 runs (60 to 125 atoms): 91 to 526 s each on 16 vCPUs (AMD EPYC, Intel Xeon).", "r²SCAN+rVV10 single point of a slab in our DFT code (125 atoms): 313 s on 60 vCPUs (AMD EPYC).", "r²SCAN+rVV10 single point of a slab in our DFT code, 2 runs (60 to 65 atoms): 66 to 188 s each on 16 vCPUs (AMD EPYC)."]}